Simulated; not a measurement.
{"formula": "ZrRh6Ge3P", "space_group": "P-6m2", "property": "orbital make-up of the electronic states", "method": {"name": "r²SCAN, with Löwdin's projections of the states", "program": "our DFT code", "known_error": "In our tests on 61 crystals, our DFT code and VASP agreed within 0.05 eV on a centre and 1 point on a share nine times in ten, but another choice of orbitals often changes a share by 10 to 60% of itself, and typically moves a centre by 0.1 eV, or by 0.3 for an early metal's d and 0.7 for a metal's p."}, "notes": ["Our DFT code projects the states on free atoms' orbitals, made orthogonal by Löwdin's method, and our own script averages over energy, so counts and shares are approximate.", "A shell's centre is the mean energy of the middle 80% of its filled states, over all its element's atoms, and its marks are the means around their 10% and 90% points. Its count includes its share of the bonds, so a formally empty shell has one too.", "Energies are from the Fermi level, and states are counted down to −12 eV, or −17 for Zr 4d, Ge 4s, Ge 4p and P 3p. A shell may have gaps between its marks, so its centre is a mean and needn't be a level. Weight in a distant band can pull a mark far out, and the centre too.", "Densities of states are of both spins, and are converged to about 5%, except beside narrow peaks and in dips. Those at the Fermi level are averaged over about 0.1 eV, so beside a steep edge they take in its tail.", "The rest of the states lies in shells that aren't named, such as most elements' outer s, or in no orbital, as between the atoms. Most metals' empty p shells aren't projected on, so their neighbours' counts and shares take in part of that weight."], "values": {"filled_shells": {"Zr 4d": {"electrons_per_atom": 2.8, "centre_eV": -2.74, "lower_mark_eV": -6.5, "upper_mark_eV": -0.5}, "Rh 4d": {"electrons_per_atom": 8.3, "centre_eV": -3.11, "lower_mark_eV": -5.7, "upper_mark_eV": -1.2}, "Ge 4s": {"electrons_per_atom": 1.3, "centre_eV": -9.77, "lower_mark_eV": -11.5, "upper_mark_eV": -4.7}, "Ge 4p": {"electrons_per_atom": 2.7, "centre_eV": -4.34, "lower_mark_eV": -7.0, "upper_mark_eV": -1.5}, "P 3p": {"electrons_per_atom": 3.4, "centre_eV": -5.92, "lower_mark_eV": -7.2, "upper_mark_eV": -2.0}}, "states_at_the_fermi_level_per_eV_per_atom": 0.45, "mean_states_per_eV_per_atom_in_ranges_from_the_fermi_level": {"−1.5 to 0 eV": 0.57, "−0.3 to 0 eV": 0.39, "0 to 0.3 eV": 0.51, "0 to 1.5 eV": 0.51}, "shares_at_the_fermi_level_percent": {"Rh 4d": 59, "Zr 4d": 17, "Ge 4p": 10, "P 3p": 7, "Ge 4s": 2, "the rest": 5}, "states_at_the_fermi_level_per_eV_per_atom_of_its_element": {"Zr 4d": 0.86, "Rh 4d": 0.48, "Ge 4s": 0.036, "Ge 4p": 0.17, "P 3p": 0.33}}, "structure": {"cell": {"a": 7.023, "c": 3.788}, "sites": [["Zr", "1a", 0, 0, 0], ["Rh", "3j", 0.527, 0.473, 0], ["Rh", "3k", 0.1996, 0.8004, 0.5], ["Ge", "3k", 0.8056, 0.1944, 0.5], ["P", "1c", "1/3", "2/3", 0]], "relaxed_in": "r²SCAN", "starting_structure": "a calculated one, made by putting other elements into a structure from the Materials Project or the Crystallography Open Database and relaxing it with the learned potential PET-OMat"}, "ground_state": {"method": "r²SCAN", "program": "our DFT code", "energy_above_hull_meV_per_atom": 32, "magnetic_order": "none"}, "notes_on_the_results": {"notes": ["Within 1.5 eV of the Fermi level the density of states, per eV and atom and averaged over about 0.1 eV, is highest (1.27) at the lower end of that range. Within 1.5 eV of the Fermi level it is lowest (0.35) at −0.50 eV."]}, "run_times": {"this_property": ["Our DFT code, r²SCAN single point with density of states (11 atoms, 324 k-points, 2,057-point k-mesh for the density of states): 30 s on 16 vCPUs (AMD EPYC)."]}}